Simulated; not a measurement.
{"formula": "Bi2O3", "space_group": "P2_1/c", "property": "relaxed structure and ground state", "method": {"name": "B3LYP", "program": "dft", "in_general": "The crystal is relaxed with density functional theory in a plane-wave PAW code, using B3LYP, a hybrid functional that was fitted to molecules, with a fifth of exact exchange, with spin. DFT starts from a learned potential's guess (PET-MAD or PET-OMat) where that lies near the starting structure, and from the starting structure too where the guess goes far. A few collinear magnetic orders are tried wherever a moment survives, and the relaxation keeps the starting symmetry unless such an order lowers it. All this is at 0 K, for perfectly ordered crystals, without zero-point energy, spin–orbit coupling, a Hubbard U or long-range dispersion forces. Here r²SCAN relaxes each crystal first and searches its magnetic orders. B3LYP then relaxes it again on a coarser k-mesh, and its energy is corrected to the usual mesh by the change that r²SCAN shows between the two. In HSE06, where we tested it, that leaves an error of about 2 meV per atom in an insulator, and up to 20 in a metal. Where both functionals give a crystal no moments and a gap of over 0.15 eV, and r²SCAN shows that the coarser mesh displaces its structure, that is corrected in the same way.", "caveats": ["Spin–orbit coupling, which is left out, may narrow this gap. In our tests on 266 insulators with bismuth, pooled over methods from PBE and r²SCAN to hybrids and G₀W₀, it took 0.45 eV off the gap in the median, and up to 1.7."]}, "structure": {"cell": {"a": 5.922, "b": 8.693, "c": 7.672, "beta": 113.38}, "sites": [["Bi", "4e", 0.0261, 0.1718, 0.3581], ["Bi", "4e", 0.4565, 0.5334, 0.7218], ["O", "4e", 0.235, 0.5236, 0.9938], ["O", "4e", 0.2678, 0.5494, 0.3702], ["O", "4e", 0.2727, 0.1844, 0.2074]], "relaxed_in": "B3LYP", "starting_structure": "a measured one from the Crystallography Open Database", "before_relaxation": {"space_group": "P2_1/c", "cell": {"a": 5.844, "b": 8.157, "c": 7.503, "beta": 112.97}, "sites": [["Bi", "4e", 0.0227, 0.1837, 0.3615], ["Bi", "4e", 0.4599, 0.5426, 0.7238], ["O", "4e", 0.232, 0.5283, 0.9894], ["O", "4e", 0.2649, 0.5477, 0.3728], ["O", "4e", 0.2771, 0.1957, 0.2074]]}}, "values": {"volume_Å3_per_atom": 18.13, "density_g_per_cm3": 8.54, "formation_energy_eV_per_atom": -1.178, "band_gap_eV": 4.04, "least_direct_gap_eV": 4.12, "magnetic_order": "none"}, "measured": ["Measured at an unlisted temperature: a = 5.844 Å, b = 8.157 Å, c = 7.503 Å and β = 112.97° (Ivanov et al., Powder Diffraction 16, 227, 2001; COD 1526458). The relaxed volume is 10.1% larger. In the measured cell, the relaxed fractional coordinates put every atom within 0.11 Å of its measured place."], "notes_on_the_results": {"notes": ["Relaxed Bi₂O₃: space group P2_1/c, 20 atoms in the primitive cell, 18.13 Å³ per atom, 8.54 g/cm³", "Neighbours: Bi1 has 5 O (3 at 2.12 to 2.20 and 2 at 2.60 to 2.79 Å). Bi2 has 6 O (4 at 2.14 to 2.48 and 2 at 2.86 to 2.87 Å). O1 has 4 Bi (2 at 2.12 to 2.28 and 2 at 2.60 to 2.87 Å, the nearest two 113° apart). O2 has 3 Bi (1 at 2.14, 1 at 2.19 and 1 at 2.48 Å, the nearest two 112° apart). O3 has 4 Bi (2 at 2.16 to 2.20 and 2 at 2.79 to 2.86 Å, the nearest two 111° apart). The shortest Bi–Bi distance is 3.59 Å.", "The strongest bonds, judged by their lengths, form layers, and the shortest contact between those is Bi–O at 2.79 Å.", "Formation energy: −1.178 eV per atom, from rhombohedral Bi (space group R-3m) and O₂ molecules.", "Magnetism: no moments.", "r²SCAN had relaxed the crystal to 16.70 Å³ per atom.", "Band gap (B3LYP): 4.04 eV, indirect, from a point near k = (0.13, 0, −0.56) to Γ. The least direct gap is 4.12 eV, at a point near k = (0.33, 0, 0.17). Spin–orbit coupling, which is left out, may narrow this gap. In our tests on 266 insulators with bismuth, pooled over methods from PBE and r²SCAN to hybrids and G₀W₀, it took 0.45 eV off the gap in the median, and up to 1.7. On this structure r²SCAN's gap is 2.98 eV, and its least direct gap is 3.07 eV. Here k is in the reciprocal axes of the conventional cell."]}, "run_times": {"this_calculation": ["r²SCAN single point, 2 runs (20 atoms): 6 s (20 k-points) and 64 s (36 k-points, spin-polarised) on 4 vCPUs.", "r²SCAN single point, 2 runs (20 atoms, 120 k-points): 8 to 9 s each on 16 vCPUs.", "r²SCAN relaxation (20 atoms, 36 k-points, 8 steps): 26 s on 16 vCPUs (Intel Xeon).", "B3LYP relaxation (20 atoms, 20 k-points, 11 steps): 13 min on 16 vCPUs (Intel Xeon).", "r²SCAN single point with band energies, 3 runs (20 atoms, 24 k-points): from 6 s (bands at 30 k-points) to 10 s (bands at 77 k-points) on 16 vCPUs (AMD EPYC), summing to 23 s.", "B3LYP single point with band energies (20 atoms, 36 k-points, bands at 6 k-points): 2.4 min on 16 vCPUs (AMD EPYC).", "Together these used 4.4 vCPU-hours."]}}